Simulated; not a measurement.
{"formula": "Ag4Au3", "space_group": "C2/m", "property": "Mössbauer parameters", "of": {"nucleus": "197Au"}, "method": {"name": "r²SCAN", "program": "dft", "known_error": "Those of linear gold(I) were 11 to 38% too small, and those of square-planar gold(III) up to 1.9 mm/s off, most of all where the measured one is near zero."}, "notes": ["Spin–orbit coupling is left out, which can move the gradients at and beside Au. In our tests it moved some heavy elements' by next to nothing, and Bi's in Bi₂Se₃ by over half."], "caution": "The crystal's structure or ground state is in some doubt; see the notes after the results.", "values": {"sites": {"Au1": {"isomer_shift_mm_per_s": null, "quadrupole_splitting_mm_per_s": 0.7, "Vzz_1e21_V_per_m2": 6.35, "asymmetry": 0.52, "Vzz_axis": "towards a neighbouring Ag"}, "Au2": {"isomer_shift_mm_per_s": null, "quadrupole_splitting_mm_per_s": 0.66, "Vzz_1e21_V_per_m2": 6.07, "asymmetry": 0.34, "Vzz_axis": "at 70° to its shortest bond (to Au)"}}}, "structure": {"cell": {"a": 13.934, "b": 2.83, "c": 7.072, "beta": 116.65}, "sites": [["Ag", "4i", 0.0785, 0, 0.7029], ["Ag", "4i", 0.367, 0, 0.6012], ["Au", "2a", 0, 0, 0], ["Au", "4i", 0.2231, 0, 0.1551]], "relaxed_in": "r²SCAN", "starting_structure": "a calculated one from the Alexandria database"}, "ground_state": {"method": "r²SCAN", "program": "dft", "energy_above_hull_meV_per_atom": 54, "magnetic_order": "none"}, "notes_on_the_results": {"notes": ["The parameters are for atoms at rest. Velocities are for the γ ray of 77.3 keV. The splitting has the sign of eQVzz, for the ground level's tabulated quadrupole moment Q of +547 mb (Stone, IAEA, INDC(NDS)-0833, 2021). A site's number counts its element's sites in the structure's order.", "At Au1 the isomer shift comes out as +1.19 mm/s.", "At Au2 the isomer shift comes out as +0.86 mm/s.", "By Löwdin's projections in the DFT code, Au1's d orbitals hold 9.79 electrons, and dxy + dx²−y² − (dxz + dyz)/2 − dz² is −0.01, with z along the axis of Vzz; Au2's d orbitals hold 9.79 electrons, and dxy + dx²−y² − (dxz + dyz)/2 − dz² is −0.01, with z along the axis of Vzz. These counts move charge from anions to cations, so they compare only between sites with like neighbours, and to about 0.03 electron. A positive imbalance makes Vzz more positive, but uneven p orbitals, which aren't counted, often outweigh it.", "The isomer shift is against a source in Pt, from the density at the nucleus by a straight line that is fitted to the measured shifts of 12 sites. It misses those by nearly a fifth of their range, so the shift isn't given as a value.", "The remaining notes are on the crystal's structure and ground state.", "The crystal lies 54 meV per atom above another structure of this formula, one from Alexandria in space group Immm."]}, "run_times": {"this_property": ["r²SCAN single point with electric field gradients (7 atoms, 3,600 k-points): 2.6 min on 16 vCPUs (Intel Xeon).", "r²SCAN single point with electric field gradients on a coarser k-mesh as a check (7 atoms, 1,568 k-points): 2.0 min on 4 vCPUs (Intel Xeon).", "r²SCAN single point (7 atoms, 756 k-points): 20 s on 16 vCPUs (Intel Xeon).", "Together these used 55 vCPU-minutes."]}}